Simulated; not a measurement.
{"formula": "AlN", "space_group": "P6_3mc", "property": "doping limits", "method": {"name": "r²SCAN supercells of the charged native defects, at one k-point, corrected for their size, and set against HSE06's band edges", "program": "VASP 6.6.1, with our DFT code for the band edges and the permittivity, and pydefect 0.10.1 for the correction", "known_error": "Where two crystals' limits differed by 0.75 eV or more, the one with the lower value had reached the higher measured carrier density in 26 of 26 p-type pairs, mostly against three oxides, and 36 of 47 n-type ones, and in wide gaps the limits can be too hopeful by 0.7 eV or more."}, "notes": ["The limits are from vacancies of Al and N; interstitial Al and N; the antisites N on Al and Al on N. Net charges are in brackets, with any spin. With its electrons paired, each is taken at its usual charges, or, if it has none, at growing charges of both signs, up to one that is too great for it, and beyond 4 only as far as its ions' full charges lead. Unpaired electrons are tried where one of those states has a level for them. A listed state needn't be the defect's stable one anywhere in the gap, and at a high charge may include carriers that the host traps beside it. The supercell has 96 atoms, and its images lie 10.0 Å apart. There, at one mean-value k-point, away from Γ, VASP relaxed 96 defect structures with PBEsol, and then, with r²SCAN, each defect's best at each charge that it held. A relaxation stops, often at its first step in the second functional, once it is predicted to gain under 4 meV more in the first or 8 meV in the second, and that gain is counted. One that runs out of steps may have up to 50 meV left. The size correction (after Kumagai and Oba) uses a static permittivity of 7.9 to 8.5 by axis.", "A limit is the Fermi level at which the first of these native defects costs nothing, and says nothing of whether a dopant dissolves or is shallow.", "The remaining notes are on the crystal's structure and ground state.", "A crystal with this formula and space group has been made, but this one began from another, predicted structure, and needn't have the same arrangement of atoms.", "The gap in r²SCAN is typically 20 to 30% too narrow, by our tests."], "structure": {"cell": {"a": 3.097, "c": 10.034}, "sites": [["Al", "2a", 0, 0, 0], ["Al", "2b", "1/3", "2/3", 0.2489], ["N", "2a", 0, 0, 0.3105], ["N", "2b", "1/3", "2/3", 0.0605]], "relaxed_in": "r²SCAN", "starting_structure": "a calculated one from the Open Quantum Materials Database"}, "values": {"host_band_gap_eV": 5.31, "p_type_limit_above_valence_band_eV": 0.35, "n_type_limit_below_conduction_band_eV": -0.72, "growth_for_these_limits": "the best for each doping"}, "ground_state": {"method": "r²SCAN", "program": "our DFT code", "energy_above_hull_meV_per_atom": 13, "magnetic_order": "none"}, "notes_on_the_results": {"notes": ["Aligned by the mean electrostatic potential, HSE06's valence-band top lies 0.67 eV below r²SCAN's, and its conduction-band bottom 0.02 eV below r²SCAN's, whose gap is 4.66 eV with the supercell's settings. The chemical potentials are bounded by the crystal's competing phases, calculated in our DFT code with r²SCAN at 0 K, and by N₂ at 1000 K and 1 bar, with free energies from CODATA and the NIST-JANAF tables. Any lower form of its own formula is ignored.", "p-type limit: 0.35 eV, counted from the valence-band top into the gap. With the Fermi level there, interstitial Al (3+) costs nothing. This is in the growth that favours p-type doping most, with chemical potentials, counted from the elements at 0 K, of −2.21 eV for Al and −1.03 eV for N, in equilibrium with N₂ gas at 1000 K and 1 bar.", "In that growth, with the Fermi level at the valence-band top, the formation energies, in the order in which the donors would pin it, are −1.05 eV for interstitial Al (3+), −0.73 eV for the N vacancy (3+), 0.03 eV for the N vacancy (2+, spin 1/2), 1.25 eV for Al on N (4+), 2.32 eV for Al on N (5+, spin 1/2), 2.84 eV for Al on N (6+), 2.70 eV for interstitial N (3+), 1.12 eV for the N vacancy (+), 3.46 eV for Al on N (3+, spin 1/2), 2.87 eV for interstitial N (2+, spin 1/2), 3.06 eV for interstitial Al (2+, spin 1/2), 5.51 eV for N on Al (2+), 6.54 eV for Al on N (2+), 3.53 eV for interstitial N (+, spin 1), 6.89 eV for N on Al (+, spin 1/2) and 9.73 eV for Al on N (+, spin 1/2). Where a defect costs more at a greater charge, by these energies it never takes that charge with the Fermi level in the gap. Interstitial Al (3+) has 4 N at 1.81 Å.", "n-type limit: −0.72 eV, counted from the conduction-band bottom into the gap, and so inside the band. Only with the Fermi level there would the Al vacancy (3−) cost nothing. This is in the growth that favours n-type doping most, with chemical potentials, counted from the elements at 0 K, of 0.00 eV for Al and −3.24 eV for N, in equilibrium with elemental Al.", "In that growth, with the Fermi level at the conduction-band bottom, the formation energies, in the order in which the acceptors would pin it, are 2.16 eV for the Al vacancy (3−), 3.50 eV for the N vacancy (3−), 2.75 eV for the N vacancy (2−, spin 1/2), 5.62 eV for interstitial N (3−), 4.12 eV for the Al vacancy (2−, spin 1/2), 9.64 eV for N on Al (4−), 9.76 eV for Al on N (4−), 2.57 eV for the N vacancy (−), 8.08 eV for Al on N (3−, spin 1/2), 9.19 eV for N on Al (3−, spin 1/2), 6.60 eV for interstitial N (2−, spin 1/2), 7.20 eV for Al on N (2−), 10.41 eV for N on Al (2−), 5.52 eV for interstitial N (−), 7.69 eV for Al on N (−, spin 1/2) and 11.35 eV for N on Al (−, spin 1/2). Where a defect costs more at a greater charge, by these energies it never takes that charge with the Fermi level in the gap. Around the Al vacancy (3−), its 4 nearest N (at first 1.89 Å away) move about 0.25 Å outwards.", "HSE06 often falls short in a gap this wide. DD-RSH-CAM, a hybrid whose exact exchange follows the crystal's screening in r²SCAN, puts the band edges 6.3 eV apart, by our DFT code and without spin–orbit coupling. With its edges in place of HSE06's, the same defects would give a p-type limit of 0.99 eV and an n-type limit of −0.33 eV. In our tests on four oxides and nitrides, published n-type limits lay within about 0.2 eV of DD-RSH-CAM's, and three p-type ones between the two hybrids'.", "N on Al (4+) and N on Al (3+) are left out, since each doesn't hold that charge here, and takes electrons from the valence band or from distant atoms. N on Al (6−) and N on Al (5−) are left out, since each doesn't hold that charge here, and gives electrons to the conduction band or to distant atoms. Whether a defect holds a charge was tested only in PBEsol or r²SCAN, so a state that is left out might be held with the Fermi level between r²SCAN's band edge and HSE06's. The p-type limit lies beyond r²SCAN's own band edge, so such a state could pin the Fermi level sooner. A hole or an electron in a wide orbital that is made of a band's own states is taken to move with that band's edge from r²SCAN to HSE06. The formation energies above include that change, which is −0.05 eV for Al on N (4−). Far inside a band, a charge state that wasn't calculated can form first. So may one that the defect doesn't hold at the band's edge. Such a limit can therefore be too hopeful, by up to about 1 eV.", "The remaining notes are on the crystal's structure and ground state.", "The crystal lies 13 meV per atom above another structure of this formula, a measured one (COD 9008860) in space group P6_3mc too but with its atoms arranged differently."]}, "run_times": {"this_property": ["Our DFT code, r²SCAN single point (8 atoms, 192 k-points): 7 s on 4 vCPUs (AMD EPYC).", "Our DFT code, HSE06 single point (8 atoms, 72 k-points): 8 s on 16 vCPUs (AMD EPYC).", "Our DFT code, r²SCAN single point with band energies (8 atoms, 300 k-points, bands at 4 k-points): 7 s on 4 vCPUs (AMD EPYC).", "Our DFT code, r²SCAN DFPT Γ-point phonons, permittivity and Born charges with their ground state (8 atoms, 192 k-points, further k-points of its own for the field's response): 11 s on 16 vCPUs (AMD EPYC).", "pydefect, finite-size charge corrections, 129 runs: 2 to 3 s each on 4 vCPUs, summing to 4.7 min.", "Our DFT code, r²SCAN DFPT permittivity and Born charges with their ground state (8 atoms, 192 k-points, further k-points of its own for the field's response): 13 s on 4 vCPUs (AMD EPYC).", "Our DFT code, RPA@r²SCAN dielectric matrix at one q-point with its ground state (8 atoms, 9 k-points, 748 empty bands, 150 eV screening cutoff): 13 s on 4 vCPUs (AMD EPYC).", "Our DFT code, DD-RSH-CAM single point (8 atoms, 72 k-points): 6 s on 16 vCPUs (AMD EPYC).", "Its runs, timed or not, include those on the perfect crystal, and any on an element, but not those behind its hull of competing phases."]}}